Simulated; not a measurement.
{"formula": "Bi2FeGaO6", "space_group": "Cm", "property": "orbital make-up of the electronic states", "method": {"name": "r²SCAN+U (U = 2.5 eV on Fe), with Löwdin's projections of the states", "program": "our DFT code", "known_error": "In our tests on eleven compounds of Cr to Ni, VASP's U, which acts on other orbitals than our DFT code's, gave the d states 1 to 9 points more of the valence edge, in one made the lowest empty state another band's, and moved the d states' centre up by up to 0.4 eV and the anion's p down by up to 0.6 in the five where those were compared, while another choice of orbitals often changes a share by 10 to 60% of itself."}, "notes": ["Our DFT code projects the states on free atoms' orbitals, made orthogonal by Löwdin's method, and our own script averages over energy, so counts and shares are approximate.", "A shell's centre is the mean energy of the middle 80% of its filled states, over all its element's atoms, and its marks are the means around their 10% and 90% points. Its count includes its share of the bonds, so a formally empty shell has one too.", "What a shell has below the lowest energy that is counted, as in the 2s bands of N, O and F, is left out, so its count can be short.", "Energies are from the valence-band top, and states are counted down to −12 eV, or −17 for Bi 6s and Ga 4s. A shell may have gaps between its marks, so its centre is a mean and needn't be a level. Weight in a distant band can pull a mark far out, and the centre too.", "The U lowers the filled states of the shell that it acts on and raises the empty ones, so these figures depend on its size.", "The shares of the highest filled and the lowest empty state are means over any states that are degenerate with them. Those within 0.3 eV can differ, since a flatter band nearby can outweigh that state.", "The rest of the states lies in shells that aren't named, such as most elements' outer s, or in no orbital, as between the atoms. Most metals' empty p shells aren't projected on, so their neighbours' counts and shares take in part of that weight.", "These states are calculated without spin–orbit coupling, which would split Bi 6p.", "The remaining notes are on the crystal's structure and ground state.", "In our tests on oxides, the gap in r²SCAN with a U missed measured ones by 0.5 eV on average, and was about as often too wide as too narrow.", "With spin–orbit coupling a gap in r²SCAN+U is usually too narrow, so it needn't be nearer the real one than the gap without.", "r²SCAN+U can choose the wrong magnetic order, or give one to a crystal that really has none."], "values": {"filled_shells": {"Bi 6s": {"electrons_per_atom": 1.8, "centre_eV": -8.4, "lower_mark_eV": -9.8, "upper_mark_eV": -1.2}, "Bi 6p": {"electrons_per_atom": 1.3, "centre_eV": -3.51, "lower_mark_eV": -5.3, "upper_mark_eV": -1.4}, "Fe 3d": {"electrons_per_atom": 5.7, "centre_eV": -5.4, "lower_mark_eV": -6.7, "upper_mark_eV": -1.5}, "Ga 4s": {"electrons_per_atom": 0.5, "centre_eV": -5.88, "lower_mark_eV": -7.6, "upper_mark_eV": -3.9}, "Ga 4p": {"electrons_per_atom": 0.8, "centre_eV": -3.94, "lower_mark_eV": -6.7, "upper_mark_eV": -1.8}, "O 2p": {"electrons_per_atom": 5.0, "centre_eV": -2.66, "lower_mark_eV": -5.8, "upper_mark_eV": -0.7}}, "shares_within_0.3_eV_of_the_valence_band_top_percent": {"O 2p": 77, "Bi 6s": 13, "Bi 6p": 4, "Fe 3d": 3, "the rest": 2}, "shares_within_0.3_eV_of_the_conduction_band_bottom_percent": {"Fe 3d": 78, "Bi 6p": 14, "O 2p": 4, "the rest": 3}, "shares_of_the_highest_filled_state_percent": {"O 2p": 74, "Bi 6s": 18, "Bi 6p": 7, "Fe 3d": 1, "the rest": 1}, "shares_of_the_lowest_empty_state_percent": {"Bi 6p": 65, "Fe 3d": 10, "O 2p": 6, "Bi 6s": 2, "Ga 4p": 1, "the rest": 15}}, "structure": {"cell": {"a": 9.554, "b": 7.333, "c": 3.809, "beta": 93.58}, "sites": [["Bi", "4b", 0, 0.2497, 0], ["Fe", "2a", 0.285, 0, 0.4309], ["Ga", "2a", 0.7839, 0, 0.4304], ["O", "2a", 0.092, 0, 0.3791], ["O", "2a", 0.3503, 0, 0.9337], ["O", "2a", 0.5923, 0, 0.3797], ["O", "2a", 0.8481, 0, 0.93], ["O", "4b", 0.3571, 0.2542, 0.4254]], "relaxed_in": "r²SCAN+U (U = 2.5 eV on Fe)", "starting_structure": "a calculated one from the Alexandria database"}, "ground_state": {"method": "r²SCAN+U", "program": "our DFT code", "energy_above_hull_meV_per_atom": 21, "magnetic_order": "antiferromagnetic"}, "run_times": {"this_property": ["Our DFT code, r²SCAN+U single point with density of states (20 atoms, 5×5×5 k-mesh, 11×11×11 k-mesh for the density of states, spin-polarised): 2.5 min on 16 vCPUs (AMD EPYC)."]}}